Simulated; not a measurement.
{"formula": "FeBrCl2", "space_group": "Imma", "property": "magnetic ground state among collinear orders", "method": {"name": "r²SCAN+U+rVV10 (U = 2.5 eV on Fe)", "program": "dft", "known_error": "On oxides and halides with a U in our tests, it told rightly whether a magnet has a net moment or is an antiferromagnet in 158 of 184, missed measured ordered moments by 0.3 μB on average, and gave an order to 10 of 11 that really have none. Its competing phases and elements may have used any of our builds. Put on one zero, their energies agreed within 0.13 meV per atom in nine of ten, but about one magnetic run in fifty ended in another state."}, "notes": ["The moments are spins alone, and a site's is that within a sphere whose radius is about 0.4 of its atom's shortest bond.", "In our tests on five chlorides and bromides, the gap in r²SCAN with a U was up to 1.5 eV too narrow."], "caution": "Some of these results are doubtful; see the notes after them.", "structure": {"cell": {"a": 6.686, "b": 10.129, "c": 6.138}, "sites": [["Fe", "4e", 0, 0.25, 0.1548], ["Br", "4e", 0, 0.25, 0.7804], ["Cl", "8g", 0.25, 0.0935, 0.25]], "relaxed_in": "r²SCAN+U+rVV10 (U = 2.5 eV on Fe)", "starting_structure": "a calculated one from the Alexandria database"}, "values": {"magnetic_order": "antiferromagnetic", "kind_of_order_is_decided_in_this_method": true, "net_moment_μB_per_formula_unit": 0.0, "site_moments_μB": {"Fe": [3.91, -3.91], "Br": [0.21, -0.21], "Cl": [0.18, -0.18, 0.0]}, "list_of_orders": [{"order": "the ground state's order (spins opposed in half of the Fe–Fe pairs at 3.55 Å, none at 5.41 Å and all at 6.16 Å)", "energy_meV_per_magnetic_atom": -18.0}, {"order": "spins opposed in half of the Fe–Fe pairs at 3.55 Å, all at 5.41 Å and all at 6.16 Å", "energy_meV_per_magnetic_atom": -17.8}, {"order": "spins opposed in half of the Fe–Fe pairs at 3.55 Å, all at 5.41 Å and none at 6.16 Å", "energy_meV_per_magnetic_atom": -16.9}, {"order": "spins opposed in half of the Fe–Fe pairs at 3.55 Å, half at 5.41 Å and none at 6.16 Å", "energy_meV_per_magnetic_atom": -16.6}, {"order": "spins opposed in all of the Fe–Fe pairs at 3.55 Å, none at 5.41 Å and none at 6.16 Å", "energy_meV_per_magnetic_atom": -15.3}, {"order": "parallel spins", "energy_meV_per_magnetic_atom": 0}]}, "ground_state": {"method": "r²SCAN+U+rVV10", "program": "dft", "energy_above_hull_meV_per_atom": 67}, "notes_on_the_results": {"notes": ["By their coarse meshes of k-points, the list's energies can be several meV off.", "The crystal's relaxation moved far from the starting structure.", "The crystal's relaxation began in space group C2/c with 8 atoms in the primitive cell, and ended within 0.03 Å of the higher symmetry of space group Imma.", "Spins are opposed in half of the Fe–Fe pairs at 3.54 Å. The spins form (101) layers 1.4 to 3.1 Å apart, two up and two down.", "This is the lowest state found from 16 collinear starts. The list's distances and energies, per Fe, are from rougher runs with fewer k-points, on the structure relaxed from parallel spins. With the two compared states relaxed and with the full k-points, this state lies 18.6 meV per Fe below parallel spins. The list leaves out further states, from −14.7 up.", "In its magnetic order, a distortion strains the crystal by up to 0.3%, which is averaged out in the structure that is given."]}}